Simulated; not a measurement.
{"formula": "Ti3NbO8", "space_group": "C2/m", "property": "dielectric response", "method": {"name": "r²SCAN+U (U = 1.4 eV on Ti) finite displacements for the vibrations and the Born charges, by forces and Berry phases, and HSE06 perturbation theory for the electronic permittivity, at 0 K, in its magnetic order and averaged over that order's domains", "program": "dft", "known_error": "In our tests of this method on magnetic insulators in which HSE06 gave a value, most of them with a U, the electronic permittivity was typically 5% from the measured one (12 crystals, whose mean errors reached 10%), and the static one typically 7% (15, many measured at room temperature, whose mean errors reached 21%)."}, "notes": ["Perturbation theory here doesn't take r²SCAN with spin, so the electronic permittivity is HSE06's, on the same structure.", "The indices and the reflectance, at normal incidence, hold well below the gap and above the vibrations, and the polarisability is by Clausius and Mossotti's relation. A single permittivity is a mean over directions, and the single index and the reflectance follow from the mean electronic permittivity. The principal indices are listed lowest first, and the birefringence is their spread.", "Tensors have x along a and y in the plane of a and b, and a Born tensor is that of the atom at its site's listed position, with a row for each direction of the field. An element's sites are numbered in the structure's order.", "The listed frequencies are harmonic, at Γ and transverse, with each degenerate set given once, and a negative one is imaginary. Stability away from Γ wasn't calculated.", "The remaining notes are on the crystal's structure and ground state.", "r²SCAN+U can choose the wrong magnetic order, or give one to a crystal that really has none.", "A U can give moments to a compound with one d electron that really has none, as it does the metal SrVO₃, and VO₂, whose ions really pair."], "caution": "Some of these results are doubtful; see the notes after them.", "structure": {"cell": {"a": 18.656, "b": 6.01, "c": 4.665, "beta": 90.37}, "sites": [["Ti", "4e", 0.25, 0.25, 0], ["Ti", "4g", 0, 0.2426, 0], ["Ti", "4i", 0.1262, 0, 0.5067], ["Nb", "4i", 0.3761, 0, 0.5051], ["O", "4i", 0.0479, 0, 0.1942], ["O", "4i", 0.2009, 0, 0.8111], ["O", "4i", 0.2977, 0, 0.1961], ["O", "4i", 0.4514, 0, 0.8051], ["O", "8j", 0.0744, 0.2593, 0.705], ["O", "8j", 0.1758, 0.2581, 0.2982]], "relaxed_in": "r²SCAN+U (U = 1.4 eV on Ti)", "starting_structure": "a calculated one from the Alexandria database"}, "values": {"static_permittivity": null, "electronic_permittivity": 6.41, "ionic_permittivity": null, "refractive_index": 2.53, "principal_refractive_indices": [2.299, 2.503, 2.772], "birefringence": 0.473, "reflectance_below_the_gap": 0.188, "electronic_polarisability_Å3_per_formula_unit": 20.1, "static_permittivity_tensor": null, "electronic_permittivity_tensor": [[5.77, 0, -0.49], [0, 7.69, 0], [-0.49, 0, 5.77]], "born_charges_e": [{"site": "Ti1", "mean": 6.41, "tensor": [[6.06, -0.26, -1.14], [-0.26, 7.11, 0.43], [-1.1, -0.22, 6.06]]}, {"site": "Ti2", "mean": 6.41, "tensor": [[6.09, 0, -1.15], [0, 7.07, 0], [-1.21, 0, 6.07]]}, {"site": "Ti3", "mean": 3.3, "tensor": [[3.99, 0, 1.62], [0, 1.89, 0], [1.63, 0, 4.03]]}, {"site": "Nb", "mean": 8.63, "tensor": [[7.73, 0, 0.24], [0, 10.43, 0], [0.26, 0, 7.73]]}, {"site": "O1", "mean": -2.93, "tensor": [[-2.58, 0, -1.31], [0, -3.62, 0], [-1.29, 0, -2.6]]}, {"site": "O2", "mean": -3.07, "tensor": [[-2.81, 0, -1.49], [0, -3.63, 0], [-1.5, 0, -2.79]]}, {"site": "O3", "mean": -3.22, "tensor": [[-3.08, 0, -1.71], [0, -3.43, 0], [-1.74, 0, -3.16]]}, {"site": "O4", "mean": -3.27, "tensor": [[-3.28, 0, -1.89], [0, -3.25, 0], [-1.88, 0, -3.28]]}, {"site": "O5", "mean": -3.1, "tensor": [[-3.05, -0.61, 1.73], [0.1, -3.19, -0.08], [1.72, 0.65, -3.05]]}, {"site": "O6", "mean": -3.03, "tensor": [[-3.01, 0.65, 1.68], [-0.28, -3.1, 0.3], [1.69, -0.56, -2.98]]}], "infrared_active_frequencies_cm-1": [-5, 88, 100, 100, 126, 139, 185, 196, 203, 236, 257, 263, 275, 291, 303, 313, 318, 337, 351, 364, 389, 407, 421, 430, 446, 456, 465, 503, 503, 526, 527, 530, 559, 632, 689, 790], "permittivity_that_each_adds": null, "other_optical_frequencies_cm-1": [94, 117, 141, 158, 174, 178, 180, 219, 251, 266, 284, 290, 319, 343, 381, 382, 410, 419, 427, 438, 445, 448, 457, 471, 503, 526, 543, 567, 591, 640, 687, 797, 811], "highest_polar_longitudinal_frequency_cm-1": 824}, "ground_state": {"method": "r²SCAN+U", "program": "dft", "energy_above_hull_meV_per_atom": 6, "magnetic_order": "antiferromagnetic"}, "notes_on_the_results": {"notes": ["The static permittivity is too unsure to count as a result. A polar vibration, at 5i cm⁻¹, is too near zero to tell whether the crystal would distort, since for such a vibration a real frequency under 60 cm⁻¹ can't be told from an imaginary one. From the electrons and the real vibrations alone, the static permittivity would be 154 along b, and from 113 to 134 in the plane of a and c, with a mean of 134. That leaves out a polar vibration that came out imaginary or at zero, so a real crystal's value may be far higher for a field along that vibration's dipole.", "The lowest optical vibration's kinetic energy is 92% Ti, and the highest one's 100% O.", "By site, the lowest vibration's kinetic energy is 90% Ti1.", "Where the gap without exact exchange is narrow or closed, as it is here, HSE06's electronic permittivity can be far off.", "The structure's symmetry forbids piezoelectricity.", "For comparison, the crystal was relaxed again and calculated wholly in PBEsol, with a U of 4 eV on Ti. Its volume there is 0.3% larger. Its gap on the k-mesh is then 1.35 eV. That gives a mean electronic permittivity of 6.68 and a static one of 80.5, with the lowest vibration at 100 cm⁻¹. That relaxation, and any run in PBEsol with phonons or Berry phases, count in this record's times, but not in its values."]}, "run_times": {"this_property": ["r²SCAN+U finite-difference Γ-point phonons with their ground state (48 atoms, 75 k-points, spin-polarised): 3.0 h on 16 vCPUs (AMD EPYC).", "r²SCAN+U single point with Berry-phase polarisation, 73 runs (48 atoms, 100 k-points, spin-polarised): 1.7 to 7.4 min each on 16 vCPUs, summing to 3.3 h.", "HSE06 single point (48 atoms, 18 k-points, spin-polarised): 38 min on 16 vCPUs (AMD EPYC).", "HSE06 DFPT permittivity and Born charges with their ground state (48 atoms, 18 k-points, further k-points of its own for the field's response, spin-polarised): 29 min on 32 vCPUs (AMD EPYC).", "PBEsol+U single point, 3 runs (48 atoms, spin-polarised): from 12 s (18 k-points) to 42 s (75 k-points) on 16 vCPUs, summing to 72 s.", "PBEsol+U search for the lowest filling of the orbitals (48 atoms, 8 k-points, spin-polarised, light settings): 81 s on 16 vCPUs (AMD EPYC).", "PBEsol+U relaxation (48 atoms, 18 k-points, spin-polarised, 6 steps): 37 s on 16 vCPUs (AMD EPYC).", "PBEsol+U single point with band energies, 2 runs (48 atoms, 75 k-points, spin-polarised): 81 s (bands at 74 k-points) and 94 s (bands at 108 k-points) on 16 vCPUs (AMD EPYC).", "PBEsol+U DFPT Γ-point phonons, permittivity and Born charges with their ground state (48 atoms, 48 k-points, further k-points of its own for the field's response, spin-polarised): 80 min on 16 vCPUs (AMD EPYC).", "Together these used 149 vCPU-hours."]}}